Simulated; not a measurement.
{"formula": "La2Cu3Au", "space_group": "Fmmm", "property": "plasma frequency and Fermi velocity", "method": {"name": "r²SCAN", "program": "The DFT code and BoltzTraP2 26.3.1", "known_error": "In our tests on 28 metals, its plasma frequencies missed the measured ones by 13% in the median and were mostly too high, most of all in the magnets Fe and FeSn, at 1.7 and 2.6 times the measured."}, "notes": ["BoltzTraP2 interpolated the bands from 7406 irreducible k-points. The sums over the Fermi surface are at 300 K, without spin–orbit coupling. The plasma frequency is Drude's, unscreened. All electrons are taken to have one mean free path λ, which isn't calculated. Correlations that make electrons heavier are left out."], "values": {"plasma_frequency_eV": 4.52, "rms_fermi_velocity_1e5_m_per_s": 5.38, "resistivity_times_mean_free_path_1e-16_ohm_m2": 13.7, "lowest_plasma_frequency_eV": 3.8, "highest_plasma_frequency_eV": 4.97, "resistivity_times_mean_free_path_along_best_axis_1e-16_ohm_m2": 11.7, "resistivity_times_mean_free_path_along_worst_axis_1e-16_ohm_m2": 18.3}, "structure": {"cell": {"a": 7.75, "b": 8.803, "c": 15.251}, "sites": [["La", "8f", 0.25, 0.25, 0.25], ["La", "8g", 0.2487, 0, 0], ["Cu", "8i", 0, 0, 0.1612], ["Cu", "16m", 0, 0.2413, 0.0806], ["Au", "8i", 0, 0, 0.333]], "relaxed_in": "r²SCAN", "starting_structure": "a calculated one from the Alexandria database"}, "ground_state": {"method": "r²SCAN", "program": "dft", "energy_above_hull_meV_per_atom": 12, "magnetic_order": "none"}, "notes_on_the_results": {"notes": ["The plasma frequency is 4.97 eV along c, 4.71 along b and 3.80 along a, with a root mean square of 4.52. On their own k-mesh, these sums have 0.59 states per eV and atom at the Fermi level.", "The resistivity times λ is 11.7 × 10⁻¹⁶ Ω m² along c, 12.8 along b and 18.3 along a, with a harmonic mean of 13.7."]}, "run_times": {"this_property": ["r²SCAN single point with band energies, 24 runs (12 atoms, 189 k-points): from 14 s (bands at 62 k-points) to 72 s (bands at 664 k-points) on 16 vCPUs (AMD EPYC), summing to 19 min.", "BoltzTraP2, band interpolation and Boltzmann transport, 5 runs (12 atoms, 7 bands): from 5 s (62 irreducible k-points) to 55 s (2,657 irreducible k-points) on 4 vCPUs (AMD EPYC), summing to 81 s.", "BoltzTraP2, band interpolation and Boltzmann transport (12 atoms, 7 bands, 7,406 irreducible k-points): 3.0 min on 32 vCPUs (AMD EPYC).", "Together these used 6.6 vCPU-hours."]}}